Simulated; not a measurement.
{"formula": "KTlBeBr4", "space_group": "P2_1/m", "property": "spin–orbit splittings at the band edges", "method": {"name": "r²SCAN with spin–orbit coupling", "program": "dft", "known_error": "In our tests on 11 semiconductors with no atom heavier than tellurium, r²SCAN's split-off energies were typically 5% under the measured ones (in Carrier and Wei, arXiv:cond-mat/0403409), while its gaps are usually too narrow, and its spin splittings have had only one test against measurement (Sakano et al., arXiv:1205.3005)."}, "notes": ["The bands, and so the gap, were made self-consistent with spin–orbit coupling, with no atom moved.", "The crystal has an inversion, which with time reversal keeps every level twofold, so no band's spins are split.", "Coordinates of k are in the reciprocal axes of the conventional cell.", "The remaining notes are on the crystal's structure and ground state.", "Without spin–orbit coupling, the gap in r²SCAN+rVV10 of a halide of Tl or Pb is typically about 10% too narrow.", "With spin–orbit coupling a gap in r²SCAN+rVV10 is usually too narrow, so it needn't be nearer the real one than the gap without."], "structure": {"cell": {"a": 6.687, "b": 7.083, "c": 9.287, "beta": 109.74}, "sites": [["K", "2e", 0.1984, 0.25, 0.0312], ["Tl", "2e", 0.3135, 0.25, 0.5916], ["Be", "2e", 0.8157, 0.25, 0.2218], ["Br", "2e", 0.5911, 0.25, 0.3451], ["Br", "2e", 0.6572, 0.25, 0.9702], ["Br", "4f", -0.0221, 0.5026, 0.716]], "relaxed_in": "r²SCAN+rVV10", "starting_structure": "a calculated one from the Alexandria database"}, "values": {"r²SCAN_gap_without_the_coupling_eV": 4.73, "r²SCAN_gap_with_the_coupling_eV": 4.2, "valence_top_at": "near k = (0, 0.37, 0.5)", "conduction_bottom_at": "near k = (0.33, 0, 0)", "valence_spin_splitting_meV": 0, "valence_spin_splitting_coefficient_α_eV_Å": 0, "conduction_spin_splitting_meV": 0, "conduction_spin_splitting_coefficient_α_eV_Å": 0}, "ground_state": {"method": "r²SCAN+rVV10", "program": "dft", "energy_above_hull_meV_per_atom": 0, "magnetic_order": "none"}, "notes_on_the_results": {"notes": ["Without the coupling, neither edge is a threefold level that lies clear of the other bands, so no split-off energy is given."]}, "run_times": {"this_property": ["r²SCAN single point, 2 runs (14 atoms): 15 s (24 k-points) and 24 s (96 k-points) on 4 vCPUs (Intel Xeon).", "r²SCAN single point with band energies, 3 runs (14 atoms, 24 k-points): from 7 s (bands at 45 k-points) to 9 s (bands at 34 k-points) on 16 vCPUs, summing to 24 s.", "r²SCAN+SOC single point with band energies (14 atoms, 24 k-points, with a search for the band edges over many further k-points): 21 s on 16 vCPUs (Intel Xeon).", "Together these used 15 vCPU-minutes."]}}